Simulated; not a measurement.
{"formula": "KNaBeCl4", "space_group": "P2_1/m", "property": "band gap", "method": {"name": "HSE06, without phonons or spin–orbit coupling, but for the values that name the coupling", "program": "dft"}, "structure": {"cell": {"a": 6.302, "b": 6.659, "c": 8.217, "beta": 108.56}, "sites": [["K", "2e", 0.2243, 0.25, 0.4297], ["Na", "2e", 0.2799, 0.25, 0.9518], ["Be", "2e", 0.7133, 0.25, 0.8131], ["Cl", "2e", 0.9008, 0.25, 0.6519], ["Cl", "2e", 0.9069, 0.25, 0.0599], ["Cl", "4f", 0.4936, 0.5079, 0.2346]], "relaxed_in": "r²SCAN+rVV10", "starting_structure": "a calculated one from the Alexandria database"}, "values": {"band_gap_eV": 6.86, "gap_type": "direct", "valence_top_at": "Γ", "conduction_bottom_at": "Γ", "least_direct_gap_eV": 6.86, "band_gap_with_spin_orbit_eV": 6.86}, "ground_state": {"method": "r²SCAN+rVV10", "program": "dft", "energy_above_hull_meV_per_atom": 2, "band_gap_eV": 6.16, "magnetic_order": "none"}, "notes_on_the_results": {"notes": ["Spin–orbit coupling doesn't change the gap in r²SCAN on this structure, and so is taken not to change HSE06's."], "on_the_method": {"known_error": "In our tests on 19 halides to which it gave over 6 eV, HSE06 was 2 eV narrower than the measured gap on average."}}, "run_times": {"this_property": ["HSE06 single point with band energies (14 atoms, 3×3×3 k-mesh, bands at 7 k-points): 12 s on 16 vCPUs (AMD EPYC).", "r²SCAN single point, 2 runs (14 atoms): 7 s (30 k-points) and 17 s (120 k-points) on 4 vCPUs.", "r²SCAN single point with band energies (14 atoms, 30 k-points, bands at 75 k-points): 10 s on 16 vCPUs (AMD EPYC).", "r²SCAN single point with band energies (14 atoms, 30 k-points, bands at 5 k-points): 8 s on 4 vCPUs (AMD EPYC).", "r²SCAN+SOC single point with band energies (14 atoms, 30 k-points, with a search for the band edges over many further k-points): 11 s on 16 vCPUs (AMD EPYC).", "Together these used 11 vCPU-minutes.", "Of these, the runs added for a study of the band edges with spin–orbit coupling (methods run: r²SCAN, r²SCAN+SOC) used 7.7 vCPU-minutes.", "A calculation may also rest on runs that weren't added for it."]}}